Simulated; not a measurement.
{"formula": "ZnNiFe4O8", "space_group": "R3m", "property": "surface energy and band edges", "of": {"face": "(0 0 0 1)", "terminations": ["Fe, with 4 O at 0.64 Å beneath it as cut", "Ni, with Zn at 0.64 Å beneath it as cut"]}, "method": {"name": "r²SCAN+U (U = 2.4 eV on Ni and 2.5 eV on Fe) on a slab", "program": "dft"}, "notes": ["The cut breaks 9.8 Ni–O (2.08 Å), 3.3 Fe–O (1.92 Å) and 3.3 Zn–O (1.97 Å) bonds per nm², for the two new faces together.", "The slab's two sides differ, so its energy and stress are their means, and any pair of numbers is in the order of the terminations.", "With a U, the d or f electrons at a face may have several states, and no other was sought.", "The slab is bare and stoichiometric. A learned potential (PET-OMat) chose its cut.", "The remaining notes are on the crystal's structure and ground state.", "In our tests on oxides, the gap in r²SCAN with a U missed measured ones by 0.5 eV on average, and was about as often too wide as too narrow.", "r²SCAN+U can choose the wrong magnetic order, or give one to a crystal that really has none."], "caution": "Some of these results are doubtful; see the notes after them.", "values": {"mean_surface_energy_J_per_m2": null, "ionisation_energy_eV": null, "electron_affinity_eV": null}, "structure": {"cell": {"a": 5.959, "c": 14.468}, "sites": [["Zn", "3a", 0, 0, 0], ["Ni", "3a", 0, 0, 0.3774], ["Fe", "3a", 0, 0, 0.7553], ["Fe", "9b", 0.1647, 0.8353, 0.2118], ["O", "3a", 0, 0, 0.136], ["O", "3a", 0, 0, 0.6224], ["O", "9b", 0.1596, 0.8404, 0.4655], ["O", "9b", 0.1783, 0.8217, 0.9555]], "relaxed_in": "r²SCAN+U (U = 2.4 eV on Ni and 2.5 eV on Fe)", "starting_structure": "a calculated one from the Materials Project", "slab": {"atoms": 70, "thickness_A": 24.1, "surface_cell": {"a": 5.96, "b": 5.96, "gamma": 120.0}}}, "ground_state": {"method": "r²SCAN+U", "program": "dft", "energy_above_hull_meV_per_atom": 8, "magnetic_order": "ferrimagnetic"}, "notes_on_the_results": {"notes": ["Those differ slightly, which adds to the error of any difference between the runs, and can by itself fail a check.", "As cut, the slab has an electric field inside, from a polar cut or from charge that passes between its sides, and it wasn't relaxed. Another termination of this face needn't have one. Such a field tilts a slab's levels, and makes its energy depend on its thickness. So its figures are unreliable, and none is given as a value."], "on_the_method": {"known_error": "None applies, since it gives no value."}}, "run_times": {"this_property": ["The learned potential PET-OMat, first guess at the structure, which DFT may not use (14 atoms): 8 s on 4 vCPUs (AMD EPYC).", "The learned potential PET-OMat, screening and relaxations of candidate slabs, 3 runs (at most 96 atoms): from 1.8 min (1 face) to 5.3 min (13 faces) on 16 vCPUs (AMD EPYC), summing to 11 min.", "r²SCAN+U single point, 25 runs (spin-polarised): from 24 s (28 atoms, 40 k-points) to 21 min (84 atoms, 60 k-points, cell with vacuum) on 16 vCPUs (Intel Xeon), summing to 3.0 h.", "r²SCAN+U single point, 3 runs (14 atoms, spin-polarised): from 46 s (80 k-points) to 61 s (96 k-points) on 4 vCPUs (Intel Xeon), summing to 2.6 min.", "r²SCAN+U single point, 6 runs (140 atoms, spin-polarised, cell with vacuum): from 30 min to 71 min (both of those: 49 k-points) on 32 vCPUs (Intel Xeon), summing to 4.7 h.", "r²SCAN+U relaxation in a fixed cell, 5 runs (spin-polarised, cell with vacuum): from 96 s (84 atoms, 4 k-points, 5 steps) to 38 min (140 atoms, 9 k-points, 6 steps) on 16 vCPUs, summing to 69 min.", "r²SCAN+U relaxation in a fixed cell, 3 runs (140 atoms, spin-polarised, cell with vacuum): from 24 min (25 k-points, 3 steps) to 32 min (28 k-points, 8 steps) on 32 vCPUs (Intel Xeon), summing to 80 min.", "r²SCAN+U single point with band energies (140 atoms, 49 k-points, bands at 20 k-points, spin-polarised, cell with vacuum): 41 min on 32 vCPUs (Intel Xeon).", "r²SCAN+U single point with band energies (14 atoms, 4×4×4 k-mesh, bands at 1 k-point, spin-polarised): 20 s on 4 vCPUs (Intel Xeon).", "HSE06 single point with band energies (14 atoms, 4×4×4 k-mesh, bands at 2 k-points, spin-polarised): 89 s on 16 vCPUs (Intel Xeon).", "HSE06 single point (84 atoms, 9 k-points, spin-polarised, cell with vacuum): 39 min on 16 vCPUs (Intel Xeon).", "HSE06 single point, 2 runs (84 atoms, 8 k-points, spin-polarised, cell with vacuum): 16 to 17 min each on 32 vCPUs (Intel Xeon).", "r²SCAN+U relaxation in a fixed cell (84 atoms, 6 k-points, spin-polarised, cell with vacuum, 7 steps): 54 min on 16 vCPUs (Intel Xeon).", "Together these used 328 vCPU-hours.", "These runs were for 6 cuts of its faces together."]}}